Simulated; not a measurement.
{"formula": "Mg2FeRuAs2", "space_group": "C2/m", "property": "magnetic ground state among collinear orders", "method": {"name": "r²SCAN", "program": "dft", "known_error": "On metals of V to Ni other than oxides and halides in our tests, it told rightly whether a magnet has a net moment or is an antiferromagnet in 82 of 96, made strong magnets' net moments 14% too large on average, and gave moments to 13 of 22 that have no magnetic order. Its competing phases and elements may have used any of our builds. Put on one zero, their energies agreed within 0.13 meV per atom in nine of ten, but about one magnetic run in fifty ended in another state."}, "notes": ["The moments are spins alone, and a site's is that within a sphere whose radius is about 0.4 of its atom's shortest bond.", "r²SCAN puts the magnetic metals Cr, Fe and Co too low in energy beside many of their compounds, so one that has been made can seem unstable, most of all where that element is among its competing phases.", "Plain r²SCAN's moments in the antiferromagnetic metals that we tested were about right where the measured ones are large, but 1 to 2 μB too high where those are about 2 μB or less. Plain r²SCAN also gives moments, small or large, to many metals that have no magnetic order."], "caution": "Some of these results are doubtful; see the notes after them.", "structure": {"cell": {"a": 13.655, "b": 5.805, "c": 5.489, "beta": 113.52}, "sites": [["Mg", "4i", 0.1546, 0, 0.4169], ["Mg", "4i", 0.3323, 0, 0.0896], ["Fe", "4g", 0, 0.2786, 0], ["Ru", "4h", 0, 0.2597, 0.5], ["As", "4i", 0.1155, 0, 0.879], ["As", "4i", 0.3674, 0, 0.6178]], "relaxed_in": "r²SCAN", "starting_structure": "a calculated one from the Alexandria database"}, "values": {"magnetic_order": "antiferromagnetic", "kind_of_order_is_decided_in_this_method": true, "net_moment_μB_per_formula_unit": 0.0, "site_moments_μB": {"Fe": [2.82, -2.82], "Ru": [0.44, -0.44]}, "list_of_orders": [{"order": "parallel spins", "energy_meV_per_magnetic_atom": 0}, {"order": "spins opposed in none of the Fe–Fe pairs at 2.90 Å, all at 5.49 Å and half at 6.82 Å", "energy_meV_per_magnetic_atom": 1.7}, {"order": "spins opposed in none of the Fe–Fe pairs at 2.90 Å, half at 5.49 Å and 3/4 at 6.82 Å", "energy_meV_per_magnetic_atom": 6.9}, {"order": "spins opposed in none of the Fe–Fe pairs at 2.90 Å, none at 5.49 Å and all at 6.82 Å", "energy_meV_per_magnetic_atom": 17.5}, {"order": "the ground state's order (spins opposed in half of the Fe–Fe pairs at 2.90 Å, none at 5.49 Å and half at 6.82 Å)", "energy_meV_per_magnetic_atom": 17.6}, {"order": "spins opposed in all of the Fe–Fe pairs at 2.90 Å, none at 5.49 Å and none at 6.82 Å", "energy_meV_per_magnetic_atom": 64}]}, "ground_state": {"method": "r²SCAN", "program": "dft", "energy_above_hull_meV_per_atom": 147}, "notes_on_the_results": {"notes": ["By their coarse meshes of k-points, the list's energies can be several meV off.", "The crystal's relaxation began in space group Ibam with 12 atoms in the primitive cell, and didn't keep that symmetry.", "Spins are parallel out to 2.57 Å, and opposed in all of the Fe–Fe pairs at 3.23 Å. The spins form (1 −1 0) layers 2.3 to 2.9 Å apart, two up and two down.", "This is the lowest state found from ten collinear starts. The list's distances and energies, per Fe, are from rougher runs with fewer k-points, on the structure relaxed from parallel spins. With the two compared states relaxed and with the full k-points, this state lies 41 meV per Fe below parallel spins. The list leaves out further states, from +29 up.", "This order ends lower than in the list, after a relaxation that shifts atoms by up to 0.17 Å."]}}